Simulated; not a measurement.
{"film": "amorphous In–Sb oxide (In:Sb = 5:1)", "defect": "an oxygen vacancy", "series": "Oxygen vacancies in amorphous In–Sb oxide (In:Sb = 5:1), from site to site", "method": "Plane-wave PAW DFT in our DFT code, at the one k-point (¼, ¼, ¼) and at the film's own fixed lattice. r²SCAN found the structures, with the middle of a smooth cutoff at 330 eV in the searches and then at 540 eV. HSE06, DD-PBE0 and HISS are single points at those structures, at 510 eV. DD-PBE0 has 1/ε∞ = 0.25 of exact exchange, by the film's calculated ε∞, and HISS is a double range-separated hybrid. An even number of electrons was relaxed without spin, and then tested for a lower magnetic state in r²SCAN, but in the hybrids only at saddles with a narrow gap. \"HSE06, relaxed\" is no single point, but has each structure converged again in HSE06. At each charge DFT relaxed starting structures about the site, and for a full shell that stayed there a learned potential proposed more. The lowest form at the site was taken, which needn't be the lowest in the cell. Where hops were searched, it then settled, step by step, into any lower minimum that it reaches with its electrons kept, either over less than 0.2 eV or, if that minimum is no hop away, by a way no higher than its lowest hop. Values are for the settled form unless they say otherwise. A vacancy lies at that O site of the perfect film which is left over when all O are matched to those by the least movement, so it can move while trapped electrons stay on some of the same metals. An ionised one often settles at another site, and its main level then includes that move. Annealing, which wasn't done, would let an ionised one find lower sites and the glass close up further about it, and so raise its levels. Where no other start held two electrons, some moved metals or an O by 1 to 3 Å to make room for them, and how fast such a form arises is unknown. A formation energy has the Fermi level at the conduction edge, counts O from ½O₂ and H from ½H₂ at rest, and has Kumagai and Oba's correction for a charge's images. A level (q/q′) is the Fermi level at which those charges tie. Levels are counted from the same method's conduction edge in the perfect cell, with its atoms at rest, so a negative one is in the gap and a positive one in the band. That edge is at Γ, from a 2×2×2 mesh. Electrons that spread over more than a quarter of the atoms are the band's, and give no value. Atoms' shares and charges, lengths and harmonic wavenumbers are r²SCAN's. A free energy adds the ideal gas and three modes for each atom that comes or goes, and no other change in the film's vibrations or edges. To see whether the glass itself had relaxed, each full shell's form was undone, with any missing O put back in the best of up to 25 holes. A form one hop away wasn't, and may include such a gain. It's the end of one of the lowest few hops, and others may end lower. A metal counts as bonded to O and to H within 2.65 and 2.45 Å for In and 2.55 and 2.25 Å for Sb. A bond to O is broken or made if it passes that by 0.15 Å on both sides. Coordinates are in Å from the O, the vacant site, the H or the middle of two H.", "film's_making": "The film is modelled by 6 cubic and periodic cells of 160 atoms, with no surface and no hydrogen of their own. They're fully oxidised (In at +3, Sb at +5), so no cation dopes them, and they have no carriers. A learned potential cooled each from a melt, at 30 K/ps from 1,900 to 700 K, at no pressure. Its cations began mixed at random, and cells so small can't show whether they would separate. 4 more of this film's cells were dropped for an O–O bond. r²SCAN relaxed the cells to zero pressure, though a cube keeps a shear stress, mostly of 1 to 2 GPa, and aged them: it put a vacancy (neutral, and +2) or a proton at each O, or a hydride beside each metal atom, relaxed, undid that and relaxed again, and kept forms that were over 0.04 eV lower with no O–O or metal–metal bond. A wider search can still find lower ones. A sputtered or ALD film isn't made so, and its structure may differ.", "known_errors": "A random sample of defects was repeated, across some tens of amorphous oxides of In or Sn with various other cations. At the same structures, 34 r²SCAN levels differed in VASP by 0.03 eV, and 70 formation energies by 0.05 (root mean squares; 2 and 4% of the gap). From each method's conduction edge, 136 levels lay on average 0.53 eV higher in r²SCAN than in the RPA with G₀W₀'s edge, and 0.38 higher in HSE06 (20 and 14% of G₀W₀'s gap). DD-PBE0's and HISS's differed from the RPA's by 2 and 4% of it (root mean squares), though their gaps are 19 and 23% wider. None of those was a one-electron level, or that of a hydroxyl's own search. The following tests are of the same methods in amorphous In–Ga–Zn oxides, and not in this film. At 34 sites r²SCAN's search was repeated with twice the effort and another seed. Of their 60 forms, 49 kept their energy within 0.05 eV. Seven came out lower, by up to 0.4 eV (about 30% of r²SCAN's gap), and four higher, by up to 0.75. Forms in five compositions were relaxed again in cells eight times as large, in r²SCAN at the lower cutoff and with no new search. Some bare vacancies then gave their electrons to the band, and fell by 0.4 to 1.5 eV (30% of r²SCAN's gap or more), so the small cell can hold forms that a film wouldn't. They were all three neutral ones whose filled level lay within 0.3 eV of the conduction edge, three of 13 from there to 0.7, and seven of nine at +1 within 0.6, but none of 13 deeper forms. With electrons kept at the defect, 39 levels moved by 0.05 eV (root mean square; 4% of that gap), and 81 formation energies by 0.06, but 20 others, in which more than five atoms move over 0.5 Å, by 0.18 (15%). Where the ionised vacancy barely stays at its site, how far it settles depends on the search. ", "lab_check": "Nothing that this method gives for defects in this film has been checked against measurements. Against six measured amorphous oxides with Sn or Mg, HSE06's gaps were on average 31% too narrow, and HISS's and DD-PBE0's 12 and 15% off (root mean squares). What follows is of the same method in oxides of In, Ga and Zn alone. We found no measured thermodynamic level or formation energy of this defect in an amorphous film, so those and their trends with composition are unchecked. In crystalline ZnO, each method makes the vacancy deep, with no stable +1 charge, as is observed. Its filled level's depth there was 32% (1.0 eV) less than its absorption peak's energy in HSE06, which misses our bar of 0.8 eV, and 9 to 11% less in DD-PBE0 and HISS. With no bar set, 53 neutral vacancies' filled levels in amorphous InGaZnO₄ were compared with the mean optical depths of states in two sorts of transistor, which were put down to vacancies only by comparison with DFT. On average HSE06's were 17 and 31% too shallow, DD-PBE0's 36 and 13% too deep, and HISS's within 15%. HSE06's gap of amorphous InGaZnO₄ is 21% under measured ones, and DD-PBE0's and HISS's are 8 to 9% over.", "cell": {"atoms": "In50 Sb10 O100", "side_Å": 12.75, "film's_density_g/cm³": 6.74}, "site": "cell 5, site 111 (In4), an O that was chosen at random, apart from its cell's others", "that_O_in_the_perfect_film": {"its_metals_(and_how_many_O_each_has)": "In at 2.13 Å (5 O), In at 2.22 Å (5 O), In at 2.26 Å (5 O), In at 2.27 Å (6 O)", "Bader_charge_e": -1.28, "electron's_potential_energy_over_the_mean_at_O_eV": -0.51, "atoms_within_3.5_Å_xyz": "O 0.00 0.00 0.00; In 0.19 1.12 1.80; In -1.07 1.58 -1.14; In -1.17 -1.89 0.45; In 2.10 -0.85 -0.16; O 1.80 -0.32 2.14; O -0.68 -1.46 2.41; O -0.72 0.46 -2.95; O -0.70 2.98 0.33; O -1.04 -2.46 -1.60; O 1.20 -2.77 1.05; O 3.09 1.00 -0.60; O -2.93 0.75 -1.35; O 1.83 -1.51 -2.32; O -3.15 -1.09 0.58"}, "cell's_gap_eV": {"r²SCAN": 0.83, "HSE06": 1.83, "DD-PBE0": 2.52, "HISS": 2.81, "HSE06, relaxed": 1.96}, "calculated_static_permittivity_in_the_correction": 16.4, "charges": [{"charge": "+2", "starting_structures": "30, of which 6 went to another place or bonding", "film's_change": {"furthest_move": "O by 0.99 Å", "move_over_0.5_Å": "6 O and 6 In", "bonds_broken": "7 In–O", "bonds_made": "9 In–O"}, "atoms_within_3.5_Å_xyz": "In 0.29 1.39 1.80; O -0.23 2.37 0.05; O 1.68 -0.23 1.91; In 2.52 -1.04 -0.09; O -0.74 -1.56 2.18; O -0.94 -2.18 -1.49; O -0.71 0.63 -2.79; In -1.70 -2.39 0.50; In -1.52 2.20 -1.53; O 1.92 -1.48 -2.19; O 1.45 -2.79 1.00; O 3.11 1.05 -0.52; O -3.20 -0.84 0.56", "formation_energy_eV": {"r²SCAN": 2.49, "HSE06": 2.54, "DD-PBE0": 3.16, "HISS": 3.6, "HSE06, relaxed": 2.67}, "of_which_the_images'_correction_in_r²SCAN_eV": 0.2, "a_lower_form_one_hop_away": {"hop": "the vacancy moves", "barrier_in_r²SCAN_eV": 0.6, "formation_energy_eV": {"r²SCAN": 1.32, "HSE06": 1.21, "DD-PBE0": 1.83, "HISS": 2.2, "HSE06, relaxed": 1.3}}}, {"charge": "+1", "starting_structures": "8, of which 5 gave electrons to the conduction band", "trapped_electrons": {"of_the_highest_filled_level": "In with 4 O has 25% (and gains 0.40 e), In with 5 O has 11% (and gains 0.18 e)", "closest_of_those_metals": "In–In at 3.22 Å, against 3.57 in the perfect film"}, "film's_change": {"furthest_move": "O by 1.64 Å", "move_over_0.5_Å": "6 O and 6 In", "bonds_broken": "6 In–O", "bonds_made": "8 In–O"}, "trapped_electrons'_Kohn–Sham_level_eV": {"r²SCAN": -0.35, "HSE06": -0.81, "DD-PBE0": -1.45, "HISS": -1.37, "HSE06, relaxed": -0.94}, "formation_energy_eV": {"r²SCAN": 3.44, "HSE06": 3.36, "DD-PBE0": 3.68, "HISS": 4.22, "HSE06, relaxed": 3.41}, "of_which_the_images'_correction_in_r²SCAN_eV": 0.06}, {"charge": "0", "starting_structures": "36", "trapped_electrons": {"of_the_highest_filled_level": "In with 3 O has 20% (and gains 0.63 e), In with 3 O has 16% (and gains 0.50 e)", "closest_of_those_metals": "In–In at 2.81 Å, against 3.57 in the perfect film"}, "film's_change": {"furthest_move": "O by 1.20 Å", "move_over_0.5_Å": "8 O, 4 In and 1 Sb", "bonds_broken": "5 In–O and 1 Sb–O", "bonds_made": "6 In–O and 1 Sb–O"}, "atoms_within_3.5_Å_xyz": "In -1.09 -1.05 0.48; In 0.17 1.20 1.58; O 1.96 0.03 1.67; O -0.93 -2.07 -1.42; In 2.69 -0.71 -0.14; O -0.67 0.71 -2.75; O -0.37 -1.72 2.46; O -2.80 0.69 -1.27; In -1.57 2.31 -1.58; O 2.03 -1.40 -2.20; O -1.01 3.24 0.10; O -3.21 -0.99 0.66", "trapped_electrons'_Kohn–Sham_level_eV": {"r²SCAN": -0.47, "HSE06": -1.01, "DD-PBE0": -1.66, "HISS": -1.54, "HSE06, relaxed": -1.13}, "formation_energy_eV": {"r²SCAN": 3.32, "HSE06": 2.95, "DD-PBE0": 2.97, "HISS": 3.27, "HSE06, relaxed": 2.96}}], "level_(+2/0)_from_the_conduction_edge_eV": {"r²SCAN": 0.42, "HSE06": 0.21, "DD-PBE0": -0.1, "HISS": -0.16, "HSE06, relaxed": 0.14}, "that_level_with_the_lower_forms_one_hop_away_eV": {"r²SCAN": 1.0, "HSE06": 0.87, "DD-PBE0": 0.57, "HISS": 0.54, "HSE06, relaxed": 0.83}, "stable_charge_at_the_conduction_edge,_before_any_hop": {"r²SCAN": "+2", "HSE06": "+2", "DD-PBE0": "0", "HISS": "0", "HSE06, relaxed": "+2"}, "those_methods_agree_on_it": false, "levels_with_every_charge_at_the_chosen_site_eV": {"(+2/+1)": {"r²SCAN": 0.95, "HSE06": 0.82, "DD-PBE0": 0.53, "HISS": 0.62, "HSE06, relaxed": 0.73}, "(+1/0)": {"r²SCAN": -0.12, "HSE06": -0.4, "DD-PBE0": -0.72, "HISS": -0.94, "HSE06, relaxed": -0.45}}, "correlation_energy_U_there,_the_second_electron's_level_less_the_first's_eV": {"r²SCAN": -1.08, "HSE06": -1.22, "DD-PBE0": -1.24, "HISS": -1.56, "HSE06, relaxed": -1.18}, "notes": ["At charge +1, in r²SCAN, the highest filled level lies over the conduction edge or within 0.6 eV of it, so in a larger cell the band may take its electrons.", "At charge 0, the film doesn't go back once the defect is undone, but in r²SCAN stays 0.08 eV over where it began.", "In DD-PBE0 and HISS, the other charge is the stable one after that hop."], "note_on_the_runs": "A run of rough relaxations has up to four, with the time of all and the steps of the longest.", "run_times": ["rough r²SCAN relaxations of a search, in our DFT code, 54 runs (159 to 160 atoms): 75 to 2,832 s each on 4 vCPUs (AMD EPYC, Intel Xeon).", "relaxations with a learned potential, and not DFT, 2 runs (159 atoms): 8 s each on one shared H100.", "r²SCAN relaxation and single point, in our DFT code, 5 runs (159 to 160 atoms): 167 to 1,006 s each on 8 vCPUs (AMD EPYC, Intel Xeon).", "single points in HSE06, DD-PBE0, HISS, with the search for lower states, in our DFT code, 4 runs (159 to 160 atoms): 686 to 4,733 s each on 16 vCPUs (AMD EPYC, Intel Xeon).", "HSE06 relaxation and single point, in our DFT code, 4 runs (159 to 160 atoms): 395 to 1,271 s each on 16 vCPUs (AMD EPYC, Intel Xeon).", "the molecule O₂ in each method, in our DFT code (2 atoms): 82 s on one H200.", "r²SCAN force constants by finite differences, in our DFT code (160 atoms): 190 s on 8 vCPUs (AMD EPYC).", "single points in r²SCAN, HSE06, DD-PBE0, HISS, with the search for lower states, in our DFT code (160 atoms): 2,870 s on 32 vCPUs (AMD EPYC).", "single points in HSE06, with the search for lower states, in our DFT code (160 atoms): 44 s on one H100."]}